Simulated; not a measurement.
{"material": "Fm-3m HfN(100) on P6₃/mmc Zr₂InN(0001)", "family": "joints between two conductors", "design": {"substrate": "Zr2InN", "film": "HfN", "fit": 1}, "method": "One abrupt interface between two stoichiometric slabs in vacuum, at 0 K, with the film strained to the substrate. Indices are on the axes of each space group's standard setting. Each crystal was relaxed beforehand in r²SCAN+rVV10 in VASP. The learned potential PET-MAD ranked its faces and endings, and with D3 chose the arrangement, and but for magnetic metals and some other magnets set the film's thinning and inner displacements and each slab's far face, which DFT holds as they are. r²SCAN+rVV10 in our DFT code (PAW, 480 eV, dipole correction) relaxed up to 6 Å on each side of the interface, and the same atoms of each slab alone, for up to three pairs of endings. The values are those of the pair with the highest work of separation less the cost of its two cuts, which is the potential's less what the bare slabs gain in DFT.", "check_against_measurements": {"summary": "The works were compared with published values for 30 pairs. The 6 pairs of solid elements, whose values rest on estimated surface energies, were 0.27 J/m² off (root mean square), but the 24 of a metal on a carbide, nitride or boride, mostly measured as liquid drops and then raised by 28% (the median by which the solid metals' calculated surface energies exceed their liquids' measured surface tensions), were 1.3 J/m² too high on average, and their differences hardly beat predicting none (1.15 against 1.26 J/m²). The work functions of 41 faces, nearly all of elements, were 0.31 eV off, and 0.11 eV too low on average. Works between other compounds, and the distance, are unchecked. About a fifth of the library was added after this comparison: most of its magnets, ordered alloys and semimetals, every crystal of over 24 atoms, and those with Pr, Nd or a noble gas.", "properties": {"work of separation": {"bar": "missed, with an error in a change of 1.18 J/m², against a bar of 0.45 and 1.44 for predicting no change", "least_change_taken_as_resolved": "1.45 J/m²"}, "contact potential": {"bar": "missed, with an error in a change of 0.41 eV, against a bar of 0.30 and 0.82 for predicting no change", "least_change_taken_as_resolved": "0.45 eV"}}}, "warnings": ["Nothing tests how far the two crystals would react in time, or whether this interface could be grown. Other faces, endings or oxygen contents can give very different values."], "substrate": {"formula": "Zr2InN", "space_group": "P6_3/mmc", "lattice_lengths_A": [3.285, 3.285, 14.876], "face": "(0001)", "cells_in_the_ending": 1, "outer_planes_before_relaxing": "Zr, N at 1.3 Å, Zr at 2.5 Å", "on_the_relaxed_bare_face": "each element's outermost atom lies at a depth of 0.0 Å for Zr, 1.2 Å for N and 4.9 Å for In", "bare_work_function_eV": 4.57}, "film": {"formula": "HfN", "space_group": "Fm-3m", "lattice_lengths_A": [4.514, 4.514, 4.514], "face": "(100)", "cells_in_the_ending": 1, "outer_planes_before_relaxing": "HfN, HfN at 2.3 Å", "on_the_relaxed_bare_face": "each element's outermost atom lies at a depth of 0.0 Å for N and 0.2 Å for Hf", "note": "The lattice lengths are the unstrained crystal's, and the bare levels the strained film's.", "bare_work_function_eV": 2.21}, "fit": "7 cells of HfN(100) on 8 of Zr₂InN(0001), with [011] along [11-20], in 74.8 Å² and 148 atoms; the film is strained by +2.9% and +1.9% in the plane and −0.5% along its normal", "values": {"work_of_separation_J_per_m2": 2.52, "shortest_distance_across_A": 2.39, "contact_potential_eV": -2.36}, "standard_errors": {}, "definitions": {"work_of_separation_J_per_m2": "The energy to part the interface into two relaxed slabs, with the film still strained.", "shortest_distance_across_A": "The shortest distance between an atom of the substrate and one of the film.", "contact_potential_eV": "The film's work function less the substrate's, on the bare faces that join."}, "search": ["the learned potential PET-MAD, with D3's dispersion, relaxed 32 placings of 2 pairs of endings, and has a work of separation of 2.38 J/m² for this one", "Zr₂InN ends, before relaxing and in one cell of its face, in Zr, N at 1.3 Å, Zr at 2.5 Å", "HfN ends, before relaxing and in one cell of its face, in HfN, HfN at 2.3 Å"], "other_endings": ["in the same DFT with Zr₂InN ending in In, Zr at 2.5 Å, which ranks 0.73 J/m² behind: contact potential −1.84 eV and work of separation 1.80 J/m², with a bare work function of 4.05 eV for Zr₂InN and N–In nearest across (its joined cell's furthest atom, of Hf, moved 0.17 Å)"], "bonding": "shortest distance across 2.39 Å (N–Zr, the film's atom first); contacts within 1.17 times their covalent radii and 0.7 Å of both atoms' shortest: N–Zr 5.3 per nm² at 2.39–2.63 Å, Hf–Zr 14.7 per nm² at 2.88–3.35 Å", "structure": {"cell_A": [[3.285, 0.0, 0.0], [0.0, 22.762, 0.0], [0.0, 0.0, 40.32]], "symbols": "In Zr N Zr In Zr N Zr In Zr N Zr In Zr N Zr In Zr N Zr In Zr N Zr In Zr N Zr In Zr N Zr In Zr N Zr In Zr N Zr In Zr N Zr In Zr N Zr In Zr N Zr In Zr N Zr In Zr N Zr In Zr N Zr Hf N Hf N Hf N Hf N Hf N Hf N Hf N Hf N Hf N Hf N Hf N Hf N Hf N Hf N Hf N Hf N Hf N Hf N Hf N Hf N Hf N Hf N Hf N Hf N Hf N Hf N Hf N Hf N Hf N Hf N Hf N Hf N Hf N Hf N Hf N Hf N Hf N Hf N Hf N Hf N Hf N Hf N", "substrate_atoms": 64, "positions_from_the_learned_potential_A": [[3.28, 1.89, 7.04], [1.64, 0.95, 9.54], [3.28, 22.76, 10.76], [3.29, 1.9, 12.03], [1.64, 0.95, 14.5], [0.0, 1.92, 16.97], [0.01, 0.14, 18.34], [1.64, 1.2, 19.5], [1.64, 4.73, 7.04], [3.28, 3.79, 9.54], [1.64, 2.84, 10.76], [1.64, 4.74, 12.03], [-0.0, 3.79, 14.5], [1.64, 4.66, 16.81], [1.65, 2.94, 18.13], [0.0, 4.06, 19.55], [3.28, 7.58, 7.04], [1.64, 6.64, 9.54], [3.28, 5.69, 10.76], [3.29, 7.59, 12.03], [1.64, 6.64, 14.5], [0.0, 7.61, 16.77], [3.28, 5.64, 17.88], [1.64, 6.59, 18.94], [1.64, 10.42, 7.04], [3.28, 9.48, 9.54], [1.64, 8.54, 10.76], [1.64, 10.43, 12.03], [-0.0, 9.48, 14.5], [1.65, 10.41, 16.97], [1.65, 8.52, 18.0], [0.0, 9.07, 19.6], [3.28, 13.27, 7.04], [1.64, 12.33, 9.54], [3.28, 11.38, 10.76], [3.29, 13.28, 12.03], [1.64, 12.33, 14.5], [0.01, 13.23, 17.05], [0.01, 11.23, 18.28], [1.66, 11.98, 19.52], [1.64, 16.11, 7.04], [3.28, 15.17, 9.54], [1.64, 14.23, 10.76], [1.64, 16.12, 12.03], [-0.0, 15.17, 14.5], [1.65, 16.1, 17.09], [1.65, 14.11, 18.26], [0.0, 14.95, 19.68], [3.28, 18.96, 7.04], [1.64, 18.02, 9.54], [3.28, 17.07, 10.76], [3.29, 18.97, 12.03], [1.64, 18.02, 14.5], [0.01, 19.02, 17.06], [0.01, 17.05, 18.34], [1.65, 17.98, 19.53], [1.64, 21.8, 7.04], [3.28, 20.86, 9.54], [1.64, 19.92, 10.76], [1.64, 21.81, 12.03], [3.29, 20.86, 14.5], [1.65, 21.89, 17.07], [1.65, 19.97, 18.26], [0.0, 20.99, 19.66], [3.28, 11.49, 33.1], [1.64, 13.11, 33.28], [1.64, 13.11, 30.96], [3.28, 11.49, 30.98], [3.28, 11.49, 28.72], [1.63, 13.11, 28.72], [1.63, 13.11, 26.5], [3.28, 11.49, 26.46], [3.27, 11.55, 24.22], [1.63, 13.16, 24.28], [1.62, 13.28, 22.1], [3.28, 11.66, 21.87], [3.28, 8.24, 33.1], [1.64, 9.86, 33.28], [1.64, 9.86, 30.96], [3.28, 8.24, 30.98], [3.28, 8.24, 28.72], [1.63, 9.86, 28.72], [1.63, 9.86, 26.48], [3.28, 8.23, 26.44], [3.28, 8.25, 24.15], [1.64, 9.9, 24.24], [1.64, 10.0, 22.05], [0.0, 8.41, 21.94], [3.28, 4.98, 33.1], [1.64, 6.61, 33.28], [1.64, 6.61, 30.96], [3.28, 4.99, 30.98], [3.28, 4.99, 28.72], [1.63, 6.61, 28.72], [1.64, 6.61, 26.46], [3.28, 4.99, 26.44], [3.28, 4.98, 24.15], [1.64, 6.61, 24.12], [1.67, 6.62, 21.81], [3.28, 4.81, 21.94], [3.28, 1.73, 33.1], [1.64, 3.36, 33.28], [1.64, 3.36, 30.96], [3.28, 1.73, 30.98], [3.28, 1.73, 28.72], [1.63, 3.36, 28.72], [1.63, 3.36, 26.47], [3.28, 1.73, 26.45], [3.28, 1.67, 24.2], [1.64, 3.32, 24.24], [1.63, 3.24, 22.05], [3.28, 1.57, 21.8], [3.28, 21.24, 33.1], [1.64, 0.11, 33.28], [1.64, 0.11, 30.96], [3.28, 21.24, 30.98], [3.28, 21.24, 28.72], [1.63, 0.11, 28.72], [1.63, 0.11, 26.5], [3.28, 21.24, 26.5], [3.28, 21.2, 24.29], [1.64, 0.05, 24.28], [1.64, 22.69, 22.1], [3.28, 21.14, 22.03], [3.28, 17.99, 33.1], [1.64, 19.62, 33.28], [1.64, 19.62, 30.96], [3.28, 17.99, 30.98], [3.28, 17.99, 28.72], [1.63, 19.62, 28.72], [1.63, 19.61, 26.51], [3.28, 17.99, 26.48], [3.28, 17.99, 24.26], [1.64, 19.59, 24.28], [1.64, 19.59, 22.09], [3.28, 17.98, 21.9], [3.28, 14.74, 33.1], [1.64, 16.37, 33.28], [1.64, 16.37, 30.96], [3.28, 14.74, 30.98], [3.28, 14.74, 28.72], [1.63, 16.37, 28.72], [1.63, 16.37, 26.51], [3.28, 14.74, 26.51], [3.27, 14.79, 24.29], [1.63, 16.39, 24.28], [1.63, 16.39, 22.09], [3.28, 14.84, 22.04]], "relaxed_positions_A": [[3.28, 1.89, 7.04], [1.64, 0.95, 9.54], [3.28, 22.76, 10.76], [3.29, 1.9, 12.03], [1.64, 0.95, 14.5], [0.0, 1.93, 16.98], [0.0, 0.1, 18.32], [1.64, 1.18, 19.49], [1.64, 4.73, 7.04], [3.28, 3.79, 9.54], [1.64, 2.84, 10.76], [1.64, 4.74, 12.03], [0.0, 3.79, 14.5], [1.64, 4.69, 16.82], [1.64, 2.94, 18.12], [-0.0, 4.02, 19.53], [3.28, 7.58, 7.04], [1.64, 6.64, 9.54], [3.28, 5.69, 10.76], [3.29, 7.59, 12.03], [1.64, 6.64, 14.5], [-0.0, 7.6, 16.79], [3.28, 5.62, 17.93], [1.64, 6.61, 19.0], [1.64, 10.42, 7.04], [3.28, 9.48, 9.54], [1.64, 8.54, 10.76], [1.64, 10.43, 12.03], [0.0, 9.48, 14.5], [1.64, 10.41, 16.95], [1.64, 8.56, 18.04], [-0.0, 9.18, 19.55], [3.28, 13.27, 7.04], [1.64, 12.33, 9.54], [3.28, 11.38, 10.76], [3.29, 13.28, 12.03], [1.64, 12.33, 14.5], [0.0, 13.24, 17.04], [0.0, 11.24, 18.25], [1.65, 12.04, 19.47], [1.64, 16.11, 7.04], [3.28, 15.17, 9.54], [1.64, 14.23, 10.76], [1.64, 16.12, 12.03], [0.0, 15.17, 14.5], [1.64, 16.1, 17.09], [1.64, 14.15, 18.25], [-0.0, 14.96, 19.7], [3.28, 18.96, 7.04], [1.64, 18.02, 9.54], [3.28, 17.07, 10.76], [3.29, 18.97, 12.03], [1.64, 18.02, 14.5], [0.0, 19.01, 17.07], [0.0, 17.03, 18.33], [1.64, 17.97, 19.51], [1.64, 21.8, 7.04], [3.28, 20.86, 9.54], [1.64, 19.92, 10.76], [1.64, 21.81, 12.03], [3.29, 20.86, 14.5], [1.64, 21.87, 17.08], [1.64, 20.0, 18.25], [-0.0, 20.99, 19.69], [3.29, 11.48, 33.15], [1.64, 13.1, 33.33], [1.64, 13.1, 31.01], [3.28, 11.48, 31.04], [3.28, 11.48, 28.77], [1.64, 13.1, 28.77], [1.64, 13.11, 26.54], [3.28, 11.47, 26.56], [3.28, 11.54, 24.32], [1.64, 13.14, 24.33], [1.64, 13.25, 22.17], [3.28, 11.6, 22.02], [3.29, 8.23, 33.15], [1.64, 9.85, 33.33], [1.64, 9.85, 31.01], [3.28, 8.23, 31.04], [3.28, 8.23, 28.77], [1.64, 9.85, 28.77], [1.64, 9.84, 26.52], [3.28, 8.23, 26.52], [3.28, 8.22, 24.24], [1.64, 9.88, 24.3], [1.64, 9.99, 22.12], [-0.0, 8.44, 22.04], [3.29, 4.97, 33.15], [1.64, 6.6, 33.33], [1.64, 6.6, 31.01], [3.28, 4.97, 31.04], [3.28, 4.97, 28.77], [1.64, 6.6, 28.77], [1.64, 6.59, 26.5], [3.28, 4.97, 26.53], [3.28, 4.98, 24.26], [1.64, 6.61, 24.14], [1.64, 6.58, 21.87], [3.28, 4.78, 22.04], [3.29, 1.72, 33.15], [1.64, 3.35, 33.33], [1.64, 3.35, 31.01], [3.28, 1.72, 31.04], [3.28, 1.72, 28.77], [1.64, 3.35, 28.77], [1.64, 3.37, 26.52], [3.28, 1.72, 26.56], [3.28, 1.67, 24.31], [1.64, 3.32, 24.29], [1.64, 3.24, 22.12], [3.28, 1.58, 21.97], [3.29, 21.23, 33.15], [1.64, 0.1, 33.33], [1.64, 0.1, 31.01], [3.28, 21.23, 31.04], [3.28, 21.23, 28.77], [1.64, 0.1, 28.77], [1.64, 0.09, 26.54], [3.28, 21.23, 26.57], [3.28, 21.2, 24.34], [1.64, 0.05, 24.33], [1.64, 22.7, 22.16], [3.28, 21.14, 22.08], [3.29, 17.98, 33.15], [1.64, 19.61, 33.33], [1.64, 19.61, 31.01], [3.28, 17.98, 31.04], [3.28, 17.98, 28.77], [1.64, 19.61, 28.77], [1.64, 19.61, 26.55], [3.28, 17.98, 26.58], [3.28, 17.98, 24.34], [1.64, 19.59, 24.34], [1.64, 19.57, 22.17], [3.28, 17.97, 21.99], [3.29, 14.73, 33.15], [1.64, 16.36, 33.33], [1.64, 16.36, 31.01], [3.28, 14.73, 31.04], [3.28, 14.73, 28.77], [1.64, 16.36, 28.77], [1.64, 16.35, 26.56], [3.28, 14.74, 26.58], [3.28, 14.76, 24.35], [1.64, 16.37, 24.35], [1.64, 16.39, 22.16], [3.28, 14.83, 22.09]], "largest_force_eV_per_A": 0.071}, "run_times": ["structure search with the learned potential PET-MAD and D3 (148 atoms): 219 s on 16 vCPUs (AMD EPYC).", "r²SCAN+rVV10 relaxation of a slab in our DFT code, 5 runs (64 to 148 atoms): 159 to 2,533 s each on 16 vCPUs (Intel Xeon).", "r²SCAN+rVV10 single point of a slab in our DFT code, 5 runs (64 to 148 atoms): 47 to 718 s each on 16 vCPUs (Intel Xeon)."]}